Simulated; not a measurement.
{"formula": "YNi3Al2", "space_group": "P6/mmm", "property": "plasma frequency and Fermi velocity", "method": {"name": "r²SCAN", "program": "The DFT code and BoltzTraP2 26.3.1", "known_error": "In our tests on 28 metals, its plasma frequencies missed the measured ones by 13% in the median and were mostly too high, most of all in the magnets Fe and FeSn, at 1.7 and 2.6 times the measured."}, "notes": ["BoltzTraP2 interpolated the bands from 468 irreducible k-points. The sums over the Fermi surface are at 300 K, without spin–orbit coupling. The plasma frequency is Drude's, unscreened. All electrons are taken to have one mean free path λ, which isn't calculated. Correlations that make electrons heavier are left out."], "caution": "The crystal's structure or ground state is in some doubt; see the notes after the results.", "structure": {"cell": {"a": 5.198, "c": 3.758}, "sites": [["Y", "1a", 0, 0, 0], ["Ni", "3g", 0.5, 0, 0.5], ["Al", "2c", "1/3", "2/3", 0]], "relaxed_in": "r²SCAN", "starting_structure": "a calculated one from the Alexandria database"}, "values": {"plasma_frequency_eV": 5.37, "rms_fermi_velocity_1e5_m_per_s": 6.07, "resistivity_times_mean_free_path_1e-16_ohm_m2": 11.0, "lowest_plasma_frequency_eV": 3.53, "highest_plasma_frequency_eV": 7.85, "resistivity_times_mean_free_path_along_best_axis_1e-16_ohm_m2": 5.73, "resistivity_times_mean_free_path_along_worst_axis_1e-16_ohm_m2": 20.3}, "ground_state": {"method": "r²SCAN", "program": "dft", "energy_above_hull_meV_per_atom": 13, "magnetic_order": "none"}, "notes_on_the_results": {"notes": ["The plasma frequency is 3.53 eV in the ab plane and 7.85 along c, with a root mean square of 5.37. On their own k-mesh, these sums have 0.44 states per eV and atom at the Fermi level.", "The resistivity times λ is 20.3 × 10⁻¹⁶ Ω m² in the ab plane and 5.73 along c, with a harmonic mean of 11.0.", "The remaining notes are on the crystal's structure and ground state.", "The crystal lies 13 meV per atom above another structure of this formula, one built by analogy with a form of YNi₃Ga₂, in space group P6/mmm too but with its atoms arranged differently."]}, "run_times": {"this_property": ["r²SCAN single point with band energies, 4 runs (6 atoms, 704 k-points): from 10 s (bands at 84 k-points) to 13 s (bands at 320 k-points) on 4 vCPUs (AMD EPYC), summing to 46 s.", "r²SCAN single point with band energies (6 atoms, 704 k-points, bands at 468 k-points): 6 s on 16 vCPUs (AMD EPYC).", "BoltzTraP2, band interpolation and Boltzmann transport, 3 runs (6 atoms, 6 bands): from 7 s (84 irreducible k-points) to 7 s (468 irreducible k-points) on 4 vCPUs (AMD EPYC), summing to 21 s.", "Together these used 6.1 vCPU-minutes."]}}